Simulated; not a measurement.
{"formula": "Na8Si7O18", "space_group": "R-3m", "property": "refractive index and optical absorption", "method": {"name": "r²SCAN by independent particles, moved to HSE06's gap, without excitons, local fields, phonons or spin–orbit coupling", "program": "dft", "known_error": "In our tests on 54 crystals with direct gaps over 1.2 eV, it missed the refractive index measured below the gap by 3% on average, while Abbe numbers were about a quarter too high, and absorption near the edge was often only half the measured."}, "notes": ["The onsets share the error of HSE06's gap. In our tests on 19 crystals other than halides to which it gave over 6 eV, HSE06 missed the measured gap, mostly an edge of absorption, by 0.65 eV on average, and was usually too narrow.", "The remaining notes are on the crystal's structure and ground state.", "The measured crystal that matches it was made under high pressure, and may be only metastable at normal pressure.", "The gap in r²SCAN is typically 20 to 30% too narrow, by our tests."], "values": {"refractive_index_at_long_wavelengths": 1.57, "electronic_permittivity": 2.46, "refractive_index_at_589_nm": 1.58, "birefringence_at_long_wavelengths": 0.006, "birefringence_at_589_nm": 0.006, "abbe_number": 76, "onset_of_direct_absorption_at_1_per_μm_eV": 6.71, "onset_above_band_gap_eV": 0.21, "onset_of_direct_absorption_at_10_per_μm_eV": 8.2, "direct_absorption_at_589_nm_per_μm": 0, "efficiency_of_an_ideal_solar_cell_0.5_μm_thick_by_direct_absorption_percent": 0.0}, "structure": {"cell": {"a": 9.896, "c": 12.995}, "sites": [["Na", "6c", 0, 0, 0.2349], ["Na", "9d", 0.5, 0, 0.5], ["Na", "9e", 0.5, 0, 0], ["Si", "3a", 0, 0, 0], ["Si", "18h", 0.1557, 0.8443, 0.5724], ["O", "18g", 0.2655, 0, 0.5], ["O", "18h", 0.0834, 0.9166, 0.0854], ["O", "18h", 0.1105, 0.8895, 0.6775]], "relaxed_in": "r²SCAN", "starting_structure": "a measured one from the Crystallography Open Database"}, "ground_state": {"method": "r²SCAN", "program": "dft", "energy_above_hull_meV_per_atom": 30, "magnetic_order": "none"}, "notes_on_the_results": {"notes": ["Every transition is moved up by 1.11 eV, which makes the least direct gap 6.65 eV, as in HSE06. The band gap in HSE06 is 6.50 eV, and without phonons nothing is absorbed between the two.", "The transition across r²SCAN's least direct gap, at Γ, is allowed: its Kane energy 2|p|²/m is 1.71 eV, as a mean over polarisations (2.6 across c and 0.00 along c). That is summed over the 2 transitions within about 0.03 eV of the lowest.", "Some polarisation reaches 1 per μm at 6.68 eV, and at 7.72 eV all of them do, a spread of 1.04 eV. By axis, it is first reached at 6.68 eV across c and 7.72 eV along c.", "Up to 14 eV, the mean ε₂, smoothed, has a peak of 2.3 at 10.8 eV."]}, "run_times": {"this_property": ["HSE06 single point with band energies (33 atoms, 3×3×3 k-mesh, bands at 3 k-points): 41 s on 16 vCPUs (AMD EPYC).", "r²SCAN single point with independent-particle optics, 2 runs (33 atoms, 54 k-points): 25 s (1 k-point for the optics, 61 empty bands) and 13 min (91 empty bands) on 4 vCPUs (AMD EPYC).", "Together these used 65 vCPU-minutes."]}}